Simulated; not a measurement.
{"material": "amorphous SiO₂/largely crystalline HfO₂ with an oxide layer of 75% W and 25% Y", "family": "dipole layers between amorphous silica and largely crystalline hafnia", "design": {"dopant": "Y", "codopant": "W", "share": 75}, "added_cations_1e14_per_cm2": {"W": 5.44, "Y": 1.81}, "method": "Learned potentials made this structure. NEP89 quenched the two films, and PET-MAD relaxed them, and then, with every mass set to 25 u, melted the middle of the stack at 5000 K, held it at 3200 K for 4.5 ps, cooled it to 1400 K in 9 ps and then to 100 K, and relaxed it. r²SCAN at 500 eV (PAW, Γ point, dipole correction) then relaxed it for up to 12 steps, towards 0.12 eV/Å. Atoms tagged 0 stayed where the potentials put them, and those tagged 2 moved as one body. The undoped stacks' and crystalline oxides' values were calculated beforehand in the DFT code, with the same PAW files. A threshold shift is the vacuum step of a blank, which is the same stack with a layer of HfO₂, less this stack's.", "check_against_measurements": "This method missed its check: for six elements, differences between mean shifts were 0.32 V off, where 0.25 was allowed and predicting no change gives 0.44. That supports a large change's direction, and not its size. The other quantities are unchecked. No measured shift was compared for W. Measured with Y alone, in other stacks: −0.14 V for 0.1 nm of its oxide, and −0.22 V for 0.7 nm (Zheng et al., IEEE Transactions on Electron Devices, 2022).", "limits": "There is no silicon channel, gate metal or fixed charge, and the layer was put at the interface by hand. The potentials have no explicit long-range electrostatics. PET-MAD's energies favour large dipoles more than r²SCAN's do, so it probably exaggerates differences between layers. The slab's free faces can set its gap. The melt's height is fixed by an assumed volume for each oxide, which the added thickness mostly repeats.", "note": "This is one small glass. Its step scatters from glass to glass by 0.6 to 1.2 V, depending on the layer, so only the mean of many is a prediction. A state's shares are as the DFT code divides it among the atoms, and another division would give other shares.", "zero_of_the_shifts": "The blank only adds HfO₂ to HfO₂, which should shift nothing, yet its vacuum step lies 0.26 ± 0.05 V from that of the stack with no layer, for an unknown cause. So the zero of these shifts is unsure by about that much, and those from the blank were mostly more negative than the measured ones. This layer's mean shift is negative from the blank and positive from the stack with no layer, so the calculation doesn't show which way it moves a threshold.", "threshold_shift_of_all_cells_V": {"mean": -0.235, "standard_error": 0.076, "cells": 127, "mean_from_the_stack_with_no_layer": 0.027}, "r2SCAN": {"vacuum_step_hafnia_less_silica_eV": -0.654, "slab_gap_eV": 3.226, "highest_filled_state_shares": {"O": 0.95, "Si": 0.0, "Hf": 0.04, "W": 0.0, "Y": 0.0}, "lowest_empty_state_shares": {"O": 0.37, "Si": 0.0, "Hf": 0.04, "W": 0.57, "Y": 0.02}, "threshold_shift_V": -0.697, "largest_force_left_eV_per_angstrom": 0.066, "dopants": {"W": {"effective_coordination_number": 4.34, "oxygen_bond_angstrom": 1.822, "share_of_its_oxygens_on_Si": 0.04, "share_of_its_oxygens_on_Hf": 0.63}, "Y": {"effective_coordination_number": 6.05, "oxygen_bond_angstrom": 2.265, "share_of_its_oxygens_on_Si": 0.0, "share_of_its_oxygens_on_Hf": 0.62}}, "Si_O_Si_bridges": 47, "oxygens_on_one_Si": 2, "O_O_bonds": 0}, "structure_from_the_learned_potentials": {"cell_angstrom": [10.5, 10.5, 30.0], "elements": "O O O O Si O O Si O Si O Si O O O O O Si Si O O Si Si Si O Si O O O Si O O O Si Si O O O Si O Si O O Si O Si O O Si O O O O O Si O O O O O O Si O Si Si O O O Si O O Si O O Hf O O O O O Hf O Hf Hf O O O Hf Hf O Hf Hf O O Hf Hf O O O O O O O O O Hf O O Hf Hf O O O O O O O Hf O O O Hf Hf Hf O Hf Hf O O O Hf O O O Hf O O O Hf O Hf O Hf O O O W W O O W W O O O O O O Y O O Y O O O O O O O W O W O", "tags": "11101010110011101010101001111111010100000111000000000001100111001111000111221212221211212222211111112212122121221211212111211122221221122111212211111111111111111111111111111", "positions_angstrom": [[2.422, 5.973, 11.319], [7.831, 8.458, 9.406], [9.624, 2.588, 11.97], [5.884, 2.443, 5.384], [0.473, 2.028, 11.292], [0.564, 1.267, 5.299], [6.95, 2.128, 11.877], [8.22, 1.629, 8.184], [8.681, 6.071, 9.388], [3.622, 5.467, 10.35], [4.979, 0.571, 7.15], [3.121, 4.092, 7.567], [7.035, 10.025, 11.316], [0.685, 9.625, 9.58], [1.226, 8.281, 11.804], [8.508, 2.124, 5.145], [9.395, 9.306, 11.465], [9.2, 8.319, 5.762], [1.482, 8.41, 8.862], [8.0, 7.351, 5.156], [5.682, 0.98, 9.726], [5.835, 0.018, 8.403], [7.974, 8.74, 10.989], [1.862, 1.843, 8.662], [3.276, 1.653, 5.516], [4.362, 7.846, 8.923], [8.242, 1.671, 9.802], [3.112, 4.996, 8.897], [10.212, 6.033, 11.585], [1.053, 6.804, 11.111], [7.998, 4.572, 11.409], [0.894, 7.041, 9.506], [7.012, 6.582, 7.432], [8.671, 5.971, 11.023], [3.934, 6.487, 6.054], [3.012, 8.6, 9.362], [9.583, 1.3, 7.381], [5.411, 6.386, 5.36], [4.66, 1.943, 6.334], [0.157, 7.94, 5.112], [6.974, 6.236, 5.831], [0.818, 0.517, 11.833], [3.111, 1.936, 9.734], [8.128, 3.204, 12.274], [1.915, 0.639, 7.57], [9.534, 1.0, 5.778], [1.792, 3.168, 7.699], [2.84, 7.321, 5.195], [8.152, 7.243, 8.393], [7.395, 0.229, 7.996], [2.162, 9.77, 5.309], [4.149, 7.168, 7.496], [7.429, 4.682, 5.513], [3.195, 5.057, 6.279], [1.643, 8.293, 5.692], [3.986, 1.886, 12.379], [4.678, 6.684, 10.048], [9.048, 9.944, 5.51], [7.467, 2.858, 7.426], [7.822, 7.247, 11.639], [4.141, 4.089, 11.05], [6.984, 1.046, 10.704], [4.41, 3.12, 7.423], [1.981, 0.748, 5.924], [3.256, 2.727, 11.161], [0.55, 1.945, 9.653], [5.459, 9.001, 8.749], [1.744, 2.975, 11.718], [7.337, 3.072, 5.818], [9.196, 7.953, 7.364], [1.437, 8.235, 7.289], [0.442, 9.58, 11.2], [5.854, 3.47, 19.249], [7.661, 0.746, 20.881], [2.276, 0.531, 24.46], [0.523, 6.93, 24.884], [1.993, 8.756, 19.279], [2.279, 9.778, 22.876], [7.601, 8.684, 21.248], [5.776, 9.785, 22.872], [9.275, 0.532, 24.458], [5.776, 7.258, 23.073], [9.264, 10.037, 20.693], [5.776, 0.535, 24.456], [5.568, 1.35, 14.894], [4.114, 0.66, 20.951], [5.776, 2.008, 23.066], [7.557, 2.286, 19.444], [7.527, 8.372, 23.356], [7.526, 4.49, 24.829], [5.775, 5.784, 24.461], [0.527, 3.117, 23.358], [4.027, 4.489, 24.832], [0.677, 3.414, 21.242], [7.501, 7.463, 19.553], [0.602, 2.216, 19.602], [4.971, 9.87, 16.973], [0.352, 8.515, 21.091], [1.734, 5.354, 16.288], [3.867, 2.14, 17.415], [0.526, 4.487, 24.829], [9.276, 7.253, 23.063], [9.404, 1.052, 18.931], [7.529, 6.932, 24.883], [9.019, 8.886, 19.046], [7.527, 3.122, 23.355], [2.276, 7.25, 23.07], [0.632, 5.95, 20.994], [4.025, 8.37, 23.36], [9.267, 4.889, 20.834], [7.526, 9.74, 24.831], [0.524, 9.737, 24.826], [7.506, 3.422, 21.223], [2.276, 2.001, 23.068], [9.263, 5.159, 17.013], [3.937, 8.698, 21.199], [4.024, 6.93, 24.888], [5.748, 4.773, 20.759], [9.277, 2.003, 23.068], [4.784, 7.301, 16.532], [4.008, 3.379, 21.154], [2.37, 4.81, 20.771], [4.025, 3.121, 23.358], [2.822, 3.716, 17.066], [5.831, 6.135, 19.005], [2.317, 10.129, 20.778], [2.275, 5.781, 24.461], [5.775, 4.536, 22.874], [4.025, 1.68, 24.884], [4.027, 9.739, 24.833], [4.189, 2.066, 19.406], [7.525, 1.682, 24.881], [9.273, 9.781, 22.873], [5.903, 0.989, 19.179], [5.864, 10.113, 20.751], [9.277, 4.53, 22.872], [0.526, 1.679, 24.887], [7.443, 5.936, 20.943], [8.322, 3.818, 15.62], [6.563, 9.05, 14.891], [9.276, 5.783, 24.455], [9.35, 3.518, 19.442], [0.527, 8.367, 23.355], [2.278, 4.529, 22.876], [10.056, 7.387, 15.203], [7.83, 0.019, 16.808], [0.644, 7.316, 19.504], [0.034, 5.832, 15.938], [10.414, 10.302, 16.603], [6.684, 5.049, 15.819], [9.675, 1.374, 16.932], [3.894, 1.79, 14.225], [2.848, 0.515, 14.578], [9.411, 2.02, 15.288], [8.031, 2.564, 17.295], [0.456, 0.649, 20.978], [7.742, 3.512, 13.783], [5.879, 8.718, 19.346], [3.978, 7.585, 19.328], [7.39, 7.202, 17.421], [3.189, 3.238, 14.961], [9.063, 8.573, 16.808], [2.287, 3.64, 19.079], [2.296, 1.096, 19.364], [4.051, 5.931, 20.85], [2.113, 6.252, 19.157], [4.386, 4.863, 17.31], [10.033, 4.674, 14.674], [9.382, 6.478, 19.523], [5.827, 6.055, 17.069], [0.598, 2.424, 17.397], [6.222, 10.375, 15.932], [0.289, 7.342, 17.687]]}, "structure_after_r2SCAN": {"cell_angstrom": [10.5, 10.5, 30.0], "elements": "O O O O Si O O Si O Si O Si O O O O O Si Si O O Si Si Si O Si O O O Si O O O Si Si O O O Si O Si O O Si O Si O O Si O O O O O Si O O O O O O Si O Si Si O O O Si O O Si O O Hf O O O O O Hf O Hf Hf O O O Hf Hf O Hf Hf O O Hf Hf O O O O O O O O O Hf O O Hf Hf O O O O O O O Hf O O O Hf Hf Hf O Hf Hf O O O Hf O O O Hf O O O Hf O Hf O Hf O O O W W O O W W O O O O O O Y O O Y O O O O O O O W O W O", "tags": "11101010110011101010101001111111010100000111000000000001100111001111000111221212221211212222211111112212122121221211212111211122221221122111212211111111111111111111111111111", "positions_angstrom": [[2.445, 5.922, 11.318], [7.849, 8.46, 9.414], [9.748, 2.573, 11.905], [5.884, 2.443, 5.384], [0.602, 1.977, 11.311], [0.564, 1.267, 5.299], [7.066, 2.142, 11.917], [8.22, 1.629, 8.184], [8.646, 6.058, 9.404], [3.653, 5.434, 10.35], [4.979, 0.571, 7.15], [3.121, 4.092, 7.567], [7.073, 10.041, 11.326], [0.679, 9.588, 9.578], [1.261, 8.24, 11.784], [8.508, 2.124, 5.145], [9.423, 9.293, 11.478], [9.2, 8.319, 5.762], [1.495, 8.388, 8.862], [8.0, 7.351, 5.156], [5.72, 0.987, 9.737], [5.835, 0.018, 8.403], [7.997, 8.742, 11.001], [1.862, 1.843, 8.662], [3.276, 1.653, 5.516], [4.37, 7.837, 8.928], [8.262, 1.681, 9.795], [3.118, 4.985, 8.899], [10.227, 6.027, 11.56], [1.085, 6.764, 11.096], [8.047, 4.574, 11.531], [0.931, 7.003, 9.491], [7.012, 6.582, 7.432], [8.678, 5.967, 11.044], [3.934, 6.487, 6.054], [3.02, 8.591, 9.365], [9.583, 1.3, 7.381], [5.411, 6.386, 5.36], [4.66, 1.943, 6.334], [0.157, 7.94, 5.112], [6.974, 6.236, 5.831], [0.89, 0.457, 11.841], [3.156, 1.919, 9.679], [8.29, 3.171, 12.316], [1.915, 0.639, 7.57], [9.534, 1.0, 5.778], [1.792, 3.168, 7.699], [2.84, 7.321, 5.195], [8.152, 7.243, 8.393], [7.395, 0.229, 7.996], [2.162, 9.77, 5.309], [4.149, 7.168, 7.496], [7.429, 4.682, 5.513], [3.195, 5.057, 6.279], [1.643, 8.293, 5.692], [4.214, 1.744, 12.209], [4.693, 6.668, 10.04], [9.048, 9.944, 5.51], [7.467, 2.858, 7.426], [7.836, 7.249, 11.648], [4.214, 4.057, 11.018], [7.025, 1.066, 10.719], [4.41, 3.12, 7.423], [1.981, 0.748, 5.924], [3.385, 2.655, 11.122], [0.595, 1.917, 9.676], [5.461, 9.002, 8.752], [1.896, 2.878, 11.741], [7.337, 3.072, 5.818], [9.196, 7.953, 7.364], [1.437, 8.235, 7.289], [0.472, 9.54, 11.202], [6.952, 3.677, 19.079], [8.77, 0.964, 20.727], [3.383, 0.749, 24.297], [1.63, 7.148, 24.722], [3.099, 8.951, 19.113], [3.386, 9.996, 22.713], [8.71, 8.892, 21.086], [6.884, 10.003, 22.71], [10.382, 0.75, 24.295], [6.883, 7.476, 22.91], [10.352, 10.234, 20.53], [6.883, 0.753, 24.294], [6.206, 1.223, 14.532], [5.21, 0.874, 20.797], [6.883, 2.226, 22.904], [8.65, 2.49, 19.295], [8.634, 8.59, 23.193], [8.634, 4.708, 24.666], [6.883, 6.003, 24.298], [1.635, 3.336, 23.195], [5.134, 4.707, 24.67], [1.79, 3.62, 21.071], [8.588, 7.672, 19.384], [1.696, 2.417, 19.438], [6.092, 10.091, 16.885], [1.44, 8.725, 20.903], [2.678, 5.424, 15.967], [4.957, 2.36, 17.261], [1.633, 4.706, 24.667], [10.384, 7.471, 22.901], [10.48, 1.267, 18.716], [8.636, 7.15, 24.72], [10.031, 9.136, 18.854], [8.634, 3.34, 23.193], [3.383, 7.469, 22.907], [1.748, 6.162, 20.826], [5.132, 8.588, 23.197], [10.366, 5.108, 20.671], [8.634, 9.958, 24.668], [1.632, 9.955, 24.664], [8.607, 3.634, 21.056], [3.383, 2.219, 22.906], [10.313, 5.315, 16.832], [5.034, 8.921, 21.036], [5.131, 7.148, 24.725], [6.845, 4.975, 20.6], [10.384, 2.222, 22.906], [5.76, 7.583, 16.561], [5.107, 3.591, 20.989], [3.476, 5.014, 20.609], [5.133, 3.339, 23.195], [3.853, 3.88, 16.894], [6.913, 6.298, 18.824], [3.416, 10.334, 20.618], [3.383, 5.999, 24.299], [6.883, 4.754, 22.712], [5.132, 1.899, 24.721], [5.134, 9.957, 24.67], [5.293, 2.268, 19.249], [8.632, 1.9, 24.719], [10.381, 9.999, 22.71], [7.007, 1.189, 19.032], [6.957, 10.318, 20.599], [10.384, 4.748, 22.709], [1.633, 1.897, 24.725], [8.529, 6.142, 20.774], [9.232, 3.994, 15.458], [7.443, 9.068, 14.728], [10.383, 6.002, 24.293], [10.449, 3.729, 19.283], [1.634, 8.585, 23.192], [3.385, 4.748, 22.714], [11.087, 7.596, 15.052], [8.867, 0.262, 16.372], [1.769, 7.512, 19.319], [0.992, 5.972, 15.67], [11.474, 10.553, 16.402], [7.755, 5.408, 15.612], [10.755, 1.626, 16.74], [4.477, 1.646, 14.054], [3.483, 0.399, 14.602], [10.534, 2.336, 15.114], [9.081, 2.785, 17.122], [1.538, 0.861, 20.798], [8.218, 3.341, 13.895], [6.964, 8.906, 19.216], [5.072, 7.794, 19.151], [8.446, 7.442, 17.26], [3.923, 3.126, 14.837], [10.128, 8.81, 16.653], [3.373, 3.843, 18.906], [3.397, 1.297, 19.206], [5.156, 6.141, 20.68], [3.22, 6.434, 18.964], [5.444, 5.056, 17.033], [10.806, 4.931, 14.376], [10.48, 6.713, 19.39], [6.852, 6.301, 16.921], [1.709, 2.631, 17.226], [7.192, 10.493, 15.654], [1.371, 7.558, 17.535]]}, "run_times": ["melt and quench of 2 cells with the learned potential PET-MAD, 64 runs (173 atoms): 2,105 to 6,368 s each on 4 vCPUs (AMD EPYC, Intel Xeon).", "r²SCAN relaxation, 128 runs (173 atoms): 142 to 796 s each on 16 vCPUs (AMD EPYC, Intel Xeon).", "HSE06 single point, 4 runs (173 atoms): 520 to 941 s each on 16 vCPUs (AMD EPYC, Intel Xeon)."]}